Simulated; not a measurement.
{"formula": "Sc6Zn5In", "space_group": "Immm", "property": "electric field gradients and quadrupole couplings", "method": {"name": "r²SCAN", "program": "dft", "known_error": "In our tests on 74 crystals, 83 quadrupole couplings of various elements lay typically 10% from the measured ones, and within 25% four times in five, though small ones can be far off."}, "notes": ["The gradients are for atoms at rest. Vzz is the tensor's principal value of largest size. A coupling is the size of eQVzz/h, for the isotope's tabulated quadrupole moment Q (Stone, IAEA, INDC(NDS)-0833, 2021). A site's number counts its element's sites in the structure's order.", "Spin–orbit coupling is left out, which can move the gradients at and beside In. In our tests it moved some heavy elements' by next to nothing, and Bi's in Bi₂Se₃ by over half."], "caution": "Some of these results are doubtful; see the notes after them.", "structure": {"cell": {"a": 4.761, "b": 6.758, "c": 14.275}, "sites": [["Sc", "4g", 0, 0.2356, 0], ["Sc", "8l", 0, 0.2572, 0.3285], ["Zn", "2b", 0, 0.5, 0.5], ["Zn", "4i", 0, 0, 0.1676], ["Zn", "4j", 0.5, 0, 0.336], ["In", "2c", 0.5, 0.5, 0]], "relaxed_in": "r²SCAN", "starting_structure": "a calculated one from the Alexandria database"}, "values": {"sites": {"Sc1": {"Vzz_1e21_V_per_m2": 0.28, "asymmetry": 0.84, "isotope": "45Sc", "quadrupole_coupling_size_MHz": 1.5, "highest_NQR_line_MHz": 0.297}, "Sc2": {"Vzz_1e21_V_per_m2": 0.24, "asymmetry": 0.55, "isotope": "45Sc", "quadrupole_coupling_size_MHz": 1.3, "highest_NQR_line_MHz": 0.269}, "Zn1": {"Vzz_1e21_V_per_m2": 2.29, "asymmetry": 0.38, "isotope": "67Zn", "quadrupole_coupling_size_MHz": 6.77, "highest_NQR_line_MHz": 1.98}, "Zn2": {"Vzz_1e21_V_per_m2": 0.42, "asymmetry": 0.43, "isotope": "67Zn", "quadrupole_coupling_size_MHz": 1.23, "highest_NQR_line_MHz": 0.358}, "Zn3": {"Vzz_1e21_V_per_m2": -1.11, "asymmetry": 0.2, "isotope": "67Zn", "quadrupole_coupling_size_MHz": 3.26, "highest_NQR_line_MHz": 0.971}, "In": {"Vzz_1e21_V_per_m2": -1.06, "asymmetry": 0.33, "Vzz_axis": "along b", "isotope": "115In", "quadrupole_coupling_size_MHz": 19.8, "highest_NQR_line_MHz": 3.27}}}, "ground_state": {"method": "r²SCAN", "program": "dft", "energy_above_hull_meV_per_atom": 6, "magnetic_order": "none"}, "notes_on_the_results": {"notes": ["By Löwdin's projections, In's p orbital along the axis of Vzz holds 1.08 electrons, and the two across it 1.10 each on average. These counts move charge from anions to cations, so they compare only between sites with like neighbours, and to about 0.03 electron. So small an imbalance says little about the gradient.", "At Sc1, Sc2, Zn1, Zn2 and Zn3, a coarser mesh of k-points may change the gradient by up to a quarter, or by 0.04 × 10²¹ V/m² where it is small.", "Where the asymmetry is near 1, Vzz's sign and axis say little."]}, "run_times": {"this_property": ["r²SCAN single point with electric field gradients, 2 runs (12 atoms): 15 s (432 k-points) and 27 s (960 k-points) on 16 vCPUs (AMD EPYC).", "r²SCAN single point (12 atoms, 432 k-points): 20 s on 16 vCPUs (AMD EPYC).", "Together these used 17 vCPU-minutes."]}}